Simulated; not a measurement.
{"formula": "KHgMnBr5", "space_group": "C2/c", "property": "relaxed structure and formation energy", "method": {"name": "r²SCAN+U+rVV10 (U = 1.7 eV on Mn)", "program": "dft", "known_error": "On oxides and halides with a U in our tests, it missed measured formation enthalpies by 0.03 eV per atom and volumes by 2% on average. Its competing phases and elements may have used any of our builds. Put on one zero, their energies agreed within 0.13 meV per atom in nine of ten, but about one magnetic run in fifty ended in another state."}, "notes": ["A learned potential took the relaxation's first steps, and DFT finished it. No distortion of lower symmetry was looked for, except any that an order of spins or orbitals brings, so the crystal may be unstable against one.", "The values with spin–orbit coupling rest on a further run, with no atom moved and the spins started along c. All the others leave it out.", "The hull is built from a list of measured and predicted phases of these elements, in the same method. Most of those were relaxed by a learned potential and then loosely by DFT, which in a few left the potential's cell as it was.", "The energies of the metals with a U, and of O₂, F₂ and Cl₂, each have a shift that is fitted to measured formation enthalpies.", "A label such as Br1 counts that element's sites, in the structure's order.", "The formation energy is relative to bcc K, solid Hg, Mn's fitted energy and solid Br₂.", "Our list of phases has no other structure of this formula, so none was compared.", "Its gap is called direct or indirect in the zone of the magnetic cell, which is twice as large as the crystal's primitive cell and folds its bands.", "In our tests on five chlorides and bromides, the gap in r²SCAN with a U was up to 1.5 eV too narrow.", "r²SCAN+U+rVV10 can choose the wrong magnetic order, or give one to a crystal that really has none."], "structure": {"cell": {"a": 9.24, "b": 12.504, "c": 9.556, "beta": 111.1}, "sites": [["K", "4e", 0, 0.3576, 0.25], ["Hg", "4a", 0, 0, 0], ["Mn", "4e", 0, 0.6826, 0.25], ["Br", "4e", 0, 0.0907, 0.25], ["Br", "8f", 0.1338, 0.2045, 0.618], ["Br", "8f", 0.1786, 0.4318, 0.9573]], "relaxed_in": "r²SCAN+U+rVV10 (U = 1.7 eV on Mn)", "before_relaxation": {"source": "a calculated one from the Alexandria database", "space_group": "C2/c", "cell": {"a": 9.463, "b": 12.772, "c": 9.892, "beta": 111.84}, "sites": [["K", "4e", 0, 0.3521, 0.25], ["Hg", "4a", 0, 0, 0], ["Mn", "4e", 0, 0.6831, 0.25], ["Br", "4e", 0, 0.0857, 0.25], ["Br", "8f", 0.1232, 0.2077, 0.6153], ["Br", "8f", 0.1767, 0.4336, 0.9417]]}}, "values": {"formation_energy_eV_per_atom": -1.123, "energy_above_hull_meV_per_atom": 62, "band_gap_eV": 1.9, "gap_is_direct": true, "least_direct_gap_eV": 1.9, "density_g_per_cm3": 4.48, "volume_Å3_per_atom": 32.19, "magnetic_order": "antiferromagnetic", "kind_of_order_is_decided_in_this_method": true, "net_moment_μB_per_formula_unit": 0.0, "formation_energy_with_spin_orbit_eV_per_atom": -1.117, "band_gap_with_spin_orbit_eV": 1.87, "dimensions_of_bonding": 3, "is_polar": false, "nearest_neighbours_Å": {"Mn–Br": 2.5, "Hg–Br": 2.64, "K–Br": 3.25}, "neighbours": {"K": "9 Br (5 at 3.25 to 3.35 and 4 at 3.80 to 3.84 Å)", "Hg": "6 Br (2 at 2.64, 2 at 2.89 and 2 at 2.97 Å) [HgBr₆ octahedron, uneven bonds, angles 80 to 100°]", "Mn": "4 Br (2 at 2.50 and 2 at 2.52 Å) [MnBr₄ tetrahedron, angles 103 to 115°]", "Br1": "2 Hg at 2.64 Å (129° apart) and 1 K at 3.34 Å", "Br2": "1 Mn at 2.50 Å, 1 Hg at 2.89 Å (Mn–Br–Hg 119°) and 2 K at 3.25 and 3.80 Å", "Br3": "1 Mn at 2.52 Å, 1 Hg at 2.97 Å (Mn–Br–Hg 128°) and 2 K at 3.35 and 3.84 Å"}, "lowest_mixture_of_other_formulas": [{"formula": "KMnBr3", "space_group": "Pnma", "share_of_atoms": 0.625, "formation_energy_eV_per_atom": -1.572, "structure_is_from": "the Materials Project"}, {"formula": "HgBr2", "space_group": "Cmc2_1", "share_of_atoms": 0.375, "formation_energy_eV_per_atom": -0.542, "structure_is_from": "the Materials Project"}], "energy_above_that_mixture_meV_per_atom": 62}, "notes_on_the_results": {"notes": ["Through its 6 Br, Hg shares corners with 2 Hg (Hg–Br–Hg 129°) and 4 Mn. Through its 4 Br, Mn shares corners with 4 Hg. That count leaves out K.", "Occupations of the d shells' natural orbitals, out of 1 for each spin, with U = 1.7 eV on Mn: Mn, majority 1.00 × 3, 0.99 × 2 and minority 0.08 × 2, 0.07, 0.04, 0.03."]}, "run_times": {"relaxation_and_ground_state": ["The learned potential PET-OMat, first guess at the structure, which DFT may not use (16 atoms): 6 s on 4 vCPUs (AMD EPYC).", "r²SCAN+U+rVV10 single point, 11 runs (spin-polarised): from 5 s (32 atoms, 8 k-points, light settings) to 51 s (32 atoms, 48 k-points) on 16 vCPUs, summing to 3.0 min.", "r²SCAN+U+rVV10 single point, 5 runs (16 atoms, spin-polarised, light settings): from 17 s to 38 s (both of those: 16 k-points) on 4 vCPUs (Intel Xeon), summing to 2.1 min.", "r²SCAN+U+rVV10 relaxation (16 atoms, 3×3×3 k-mesh, spin-polarised, 6 steps): 22 s on 16 vCPUs (Intel Xeon).", "r²SCAN+U+rVV10 single point with band energies, 3 runs (32 atoms, spin-polarised): from 26 s (8 k-points, bands at 10 k-points) to 1.7 min (48 k-points, bands at 55 k-points) on 16 vCPUs (Intel Xeon), summing to 2.8 min.", "r²SCAN+U+rVV10+SOC single point with band energies (32 atoms, 8 k-points, bands at 10 k-points): 54 s on 16 vCPUs (Intel Xeon).", "Together these used 2.0 vCPU-hours."]}}